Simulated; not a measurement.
{"property": "core-level binding energies and their shifts (XPS)", "surface": "amorphous HfO₂ with 6.7 OH per nm²", "species": "What this step leaves on the surface.", "step": "First ligand exchange, on amorphous HfO₂ with 6.7 OH per nm²: AlMe₂(OiPr) monomer binds at O–H and loses Me as CH₄", "equation": "O–H* + AlMe₂(OiPr) → O–AlMe(OiPr)* + CH₄", "notation": "A star marks what is bound to the surface. Me is methyl and OiPr is isopropoxo. AlMe₂(OiPr) arrives as a monomer. Such compounds can form dimers or chains, and the energies leave out what it takes to part those.", "molecules": ["AlMe₂(OiPr), isopropoxodimethylaluminium (DMAI)", "CH₄, methane"], "structure_from": "r²SCAN+rVV10 in our DFT code relaxed it, after a search with a learned potential. In that functional the step's energy is -3.91 eV, where a negative one is downhill. That doesn't show that the step occurs, and the product may have lower forms.", "series": ["Core levels after a step on several surfaces: AlMe₂(OiPr) monomer binds at X–H and loses Me as CH₄, changing the surface", "Core levels after a step on amorphous HfO₂ with 6.7 OH per nm²: a precursor of Al binds at O–H and loses Me as CH₄, changing the rest of the precursor", "Core levels after a step on amorphous HfO₂ with 6.7 OH per nm²: AlMe₂(OiPr) monomer loses one Me after another, the first as it arrives from the gas, changing the number of ligands already lost"], "slab": "The slab was cut from a glass that the learned potential PET-MAD-S 1.6 quenched from the melt, and that r²SCAN+rVV10 relaxed to zero stress. Its lower part is held, and carries three split water molecules. That potential placed the water, and annealed the slab, and r²SCAN+rVV10 then chose among several forms. Here its cell has 64 O, 28 Hf, 23 H, Al and 4 C in all, on 1.19 nm², which makes 0.84 of the added species per nm². This is one patch of 1.2 nm² of one glass, whose sites differ from each other and from other patches'.", "definition": "A binding energy is the energy that takes one electron out of that atom's core shell, with the other electrons relaxed and the nuclei held, as in the main line of an X-ray photoelectron spectrum (XPS). It counts from the clean face's vacuum level, with the substrate's own lines held where they are on the clean face, as spectra are aligned in practice. A measured spectrum counts from the sample's Fermi level, and so lies several eV lower, so it's the distances between the lines here, the substrate's included, that compare with one. A shift is this line less the other, so that a positive one is a higher binding energy. Its initial-state part is the change in the depth of the shell's Kohn–Sham level without a hole, and its final-state part is the rest, which is negative where the hole is better screened. Satellites, multiplets and vibrations are left out.", "method": "Plane-wave PAW DFT in VASP 6.6.1, in r²SCAN, HSE06 and PBEsol, all on that one structure, with a cutoff of 450 eV, real-space projectors, Gaussian smearing of 0.05 eV, the Γ point, and the Coulomb kernel cut off across the vacuum. The PAW files are O, Hf_sv_GW, H, Al_GW and C. Each energy is the difference of two self-consistent total energies, with and without the hole (ΔSCF). The hole is spherical and has no spin, and the rest of the core is frozen. The runs have no spin. The electron leaves the slab. Our own classical correction turns the thin slab, with a hole in every cell, into a thick solid with one hole. It treats the hole as a charge in a layered dielectric (after Komsa and Pasquarello, Phys. Rev. Lett. 110, 095505, 2013), whose permittivity is the slab's own answer to a field in r²SCAN. With a hole the bands' fillings are held, with few or no empty bands, so VASP's warnings of too few bands and of their order are expected. The energy is minimised until a step gains under 3 meV, or for at most 16 steps (twice, if those still gain over 30), in PBEsol from the ground state's orbitals, and then in each other functional from the last one's. That aims at the state which grows out of the ground state, though where the hole pulls an empty level down, electrons can drift into it. Charges are Bader's, from critic2, and count the hole's own. They're only a rough guide to a shift, since a hole makes its atom's basin swell, and the border between two atoms of one element moves easily. So a species' gain of Bader electrons overstates what the hole draws from the slab, most of all where its atom is bonded to the surface. A bond here is a distance within about 0.4 Å of the sum of two covalent radii. For H that is 0.3 Å, so a line's fragment may be named without an H that bridges to the surface.", "scale": "The calculation gives only differences, so each functional is made to match one measured line of each element, which no shift depends on: Al 2p3/2 at 72.7 eV from the Fermi level in aluminium (as given by Preobrajenski et al., 2021), with HSE06 made to match r²SCAN on AlCl3 gas instead; O 1s at 539.9 eV in H2O gas (as given by Ozaki et al., 2016); C 1s at 290.84 eV in CH4 gas (as given by Wang and Chong, 2025); Hf 4f7/2 at 14.2 eV from the Fermi level in hafnium (as given by the X-Ray Data Booklet), with HSE06 made to match r²SCAN on HfCl4 gas instead. ", "known_errors": "Our lab check was on OH, water and small molecules on oxides, half of them on TiO₂. r²SCAN missed 14 measured shifts between two lines of one element in one sample by 0.30 eV on average, or 11% of their mean size (HSE06 by 0.31 eV and PBEsol by 0.29 eV), and by 1.1 at most, and had the right sign in 14 of the 14 of 0.2 eV or more. It missed 4 distances between lines of unlike elements by 0.34 eV on average, or 0.16% (HSE06 by 0.26 eV and PBEsol by 0.53 eV), and by 0.5 at most. That met our own marks. It had no case like this one, with such a species on this sort of substrate, so these values' errors may be larger. A transition metal's own line in a compound is less sure: r²SCAN missed 6 measured shifts of Ti, Cr, Fe and Co between gases by 0.45 eV on average, or 18% (HSE06 by 0.30 eV). The scale of Al and Hf is set in a metallic crystal, and carries over to other materials less well. On such scales r²SCAN's binding energies of gases were off from measurements by -0.1 to +0.1 eV for Sn, -1.2 to -0.3 eV for Ti, -1.1 to -0.3 eV for Cr, +0.3 to +0.4 eV for Fe and +0.2 to +0.9 eV for Co (at most 0.3%), and no other element was tested. A distance between such a line and another element's has that error too, and shifts between like compounds should be surer. On the molecules by which we chose the PAW files, r²SCAN's shifts differed on average from those of all-electron PySCF, whose whole core relaxes, by 0.15 eV for Al (6%; 6 molecules; 0.09 eV in the final-state part alone), 0.03 eV for O (2%; 8 molecules; 0.05 eV in the final-state part alone), 0.05 eV for C (1%; 10 molecules; 0.03 eV in the final-state part alone) and 0.04 eV for Hf (2%; 3 molecules; 0.25 eV in the final-state part alone). In tests on a few insulators and semiconductors, a line moved by 0.03 eV on average and 0.16 at most with the holes twice as far apart, at the same coverage (21 holes, in PBEsol); by 0.03 eV on average and 0.10 at most with a thicker slab (9 holes, in PBEsol); by 0.01 eV on average and 0.08 at most with a finer k-mesh (15 holes, in PBEsol); by 0.03 eV on average and 0.13 at most with a cutoff of 600 eV and exact projectors (9 holes, in r²SCAN). Between our thin slabs of one compound, the distance of the substrate's own lines from each other varies by up to about 0.4 eV (0.7 in SrTiO₃). No shift of a surface species from a free molecule was checked against measurements, and such a one also has the error of the face's vacuum level. The lines are for this coverage, and include the field of the species in the other cells. In three PBEsol tests outside metals, a quarter of the coverage moved a line by 0.14 to 0.37 eV, or 14 to 27% of the species' change to the vacuum level. A line also depends on its structure: bonds 0.02 Å shorter moved one molecule's Hf 4f by 0.22 eV.", "substrate": {"about": "Its own lines are of a hole on one atom near the clean slab's middle, which is only 6 Å under its outermost atoms, moved by their initial-state shifts to the mean of that element's atoms there.", "binding_energy_eV": {"Hf 4f7/2": {"r²SCAN": 20.53, "HSE06": 20.5, "PBEsol": 20.19}, "O 1s": {"r²SCAN": 534.35, "HSE06": 534.35, "PBEsol": 534.51}}, "standard_deviation_of_those_atoms'_levels_in_r²SCAN_eV": {"Hf": 0.2, "O": 0.3}, "electronic_permittivity_in_the_slab's_middle_in_r²SCAN": 4.4, "change_of_the_vacuum_level_from_the_clean_face's_in_r²SCAN_eV": 0.09}, "lines": [{"line": "Al 2p3/2", "atom": "Al1", "which_is": "Al in C4H10AlO, bonded to O and C, and to 2 O of the surface", "atoms_like_it_with_itself": 1, "bond_lengths_ang": {"O": [1.82], "C": [1.95], "surface O": [1.73, 1.84]}, "height_over_the_clean_face's_outermost_heavy_atom_ang": -0.3, "binding_energy_eV": {"r²SCAN": 77.96, "HSE06": 77.93, "PBEsol": 77.81}, "shifts": [{"from": "free AlMe2(OiPr)'s Al bonded to O and 2 C", "eV": {"r²SCAN": -1.48, "HSE06": -1.5, "PBEsol": -1.56}, "initial-state_part_in_r²SCAN_eV": -0.39, "final-state_part_in_r²SCAN_eV": -1.09}], "in_r²SCAN": {"bader_charge_without_and_with_the_hole_e": [2.41, 2.74], "species'_gain_of_bader_electrons_with_the_hole": 0.3, "correction_for_the_hole's_images_already_included_eV": 2.84}}, {"line": "O 1s", "atom": "O2", "which_is": "O in C4H10AlO, bonded to C and Al, and to Hf of the surface", "atoms_like_it_with_itself": 1, "bond_lengths_ang": {"C": [1.44], "Al": [1.82], "surface Hf": [2.19]}, "height_over_the_clean_face's_outermost_heavy_atom_ang": -0.9, "binding_energy_eV": {"r²SCAN": 536.29, "HSE06": 536.29, "PBEsol": 536.36}, "shifts": [{"from": "the substrate's own line", "eV": {"r²SCAN": 1.94, "HSE06": 1.94, "PBEsol": 1.84}, "initial-state_part_in_r²SCAN_eV": 0.98, "final-state_part_in_r²SCAN_eV": 0.96}, {"from": "free AlMe2(OiPr)'s O bonded to C and Al", "eV": {"r²SCAN": -0.51, "HSE06": -0.46, "PBEsol": -0.56}, "initial-state_part_in_r²SCAN_eV": 0.72, "final-state_part_in_r²SCAN_eV": -1.23}], "in_r²SCAN": {"bader_charge_without_and_with_the_hole_e": [-1.36, -0.79], "species'_gain_of_bader_electrons_with_the_hole": 0.18, "correction_for_the_hole's_images_already_included_eV": 2.8}}, {"line": "C 1s", "atom": "C3", "which_is": "C in C4H10AlO, bonded to H, O and 2 C", "atoms_like_it_with_itself": 1, "bond_lengths_ang": {"H": [1.1], "O": [1.44], "C": [1.52, 1.52]}, "height_over_the_clean_face's_outermost_heavy_atom_ang": -0.2, "binding_energy_eV": {"r²SCAN": 291.09, "HSE06": 291.17, "PBEsol": 291.07}, "shifts": [{"from": "free AlMe2(OiPr)'s C bonded to H, O and 2 C", "eV": {"r²SCAN": -0.8, "HSE06": -0.76, "PBEsol": -0.87}, "initial-state_part_in_r²SCAN_eV": 0.27, "final-state_part_in_r²SCAN_eV": -1.07}], "in_r²SCAN": {"bader_charge_without_and_with_the_hole_e": [0.5, -0.54], "species'_gain_of_bader_electrons_with_the_hole": 0.12, "correction_for_the_hole's_images_already_included_eV": 2.89}}, {"line": "C 1s", "atom": "C4", "which_is": "C in C4H10AlO, bonded to 3 H and Al", "atoms_like_it_with_itself": 1, "bond_lengths_ang": {"H": [1.09, 1.09, 1.1], "Al": [1.95]}, "height_over_the_clean_face's_outermost_heavy_atom_ang": 1.0, "binding_energy_eV": {"r²SCAN": 288.17, "HSE06": 288.24, "PBEsol": 288.24}, "shifts": [{"from": "free AlMe2(OiPr)'s C bonded to 3 H and Al", "eV": {"r²SCAN": -1.4, "HSE06": -1.38, "PBEsol": -1.44}, "initial-state_part_in_r²SCAN_eV": -0.49, "final-state_part_in_r²SCAN_eV": -0.91}], "in_r²SCAN": {"bader_charge_without_and_with_the_hole_e": [-0.74, -1.33], "species'_gain_of_bader_electrons_with_the_hole": 0.11, "correction_for_the_hole's_images_already_included_eV": 3.05}}, {"line": "C 1s", "atom": "C5", "which_is": "C in C4H10AlO, bonded to 3 H and C", "atoms_like_it_with_itself": 2, "bond_lengths_ang": {"H": [1.09, 1.09, 1.09], "C": [1.52]}, "height_over_the_clean_face's_outermost_heavy_atom_ang": 1.2, "binding_energy_eV": {"r²SCAN": 289.68, "HSE06": 289.72, "PBEsol": 289.64}, "shifts": [{"from": "free AlMe2(OiPr)'s C bonded to 3 H and C", "eV": {"r²SCAN": -0.62, "HSE06": -0.58, "PBEsol": -0.68}, "initial-state_part_in_r²SCAN_eV": 0.28, "final-state_part_in_r²SCAN_eV": -0.9}], "in_r²SCAN": {"bader_charge_without_and_with_the_hole_e": [-0.03, -1.11], "species'_gain_of_bader_electrons_with_the_hole": 0.1, "correction_for_the_hole's_images_already_included_eV": 3.09}}, {"line": "O 1s", "atom": "O6", "which_is": "surface O bonded to H and Hf, and to Al of the species", "atoms_like_it_with_itself": 1, "bond_lengths_ang": {"H": [0.97], "Hf": [2.26], "species Al": [1.84]}, "hydrogen_bonds": ["accepted from O, 2.15 Å from the H"], "height_over_the_clean_face's_outermost_heavy_atom_ang": -2.0, "binding_energy_eV": {"r²SCAN": 536.68, "HSE06": 536.67, "PBEsol": 536.64}, "shifts": [{"from": "the substrate's own line", "eV": {"r²SCAN": 2.33, "HSE06": 2.32, "PBEsol": 2.12}, "initial-state_part_in_r²SCAN_eV": 1.08, "final-state_part_in_r²SCAN_eV": 1.25}], "in_r²SCAN": {"bader_charge_without_and_with_the_hole_e": [-1.43, -0.86], "correction_for_the_hole's_images_already_included_eV": 2.63}}, {"line": "Hf 4f7/2", "atom": "Hf7", "which_is": "surface Hf bonded to 6 O, and to O of the species", "atoms_like_it_with_itself": 1, "bond_lengths_ang": {"O": [2.06, 2.06, 2.13, 2.2, 2.22, 2.26], "species O": [2.19]}, "height_over_the_clean_face's_outermost_heavy_atom_ang": -3.1, "binding_energy_eV": {"r²SCAN": 21.09, "HSE06": 21.1, "PBEsol": 20.7}, "shifts": [{"from": "the substrate's own line", "eV": {"r²SCAN": 0.57, "HSE06": 0.61, "PBEsol": 0.51}, "initial-state_part_in_r²SCAN_eV": 0.49, "final-state_part_in_r²SCAN_eV": 0.08}], "in_r²SCAN": {"bader_charge_without_and_with_the_hole_e": [2.68, 2.81], "correction_for_the_hole's_images_already_included_eV": 2.5}}, {"line": "O 1s", "atom": "O8", "which_is": "surface O bonded to Hf, and to Al of the species", "atoms_like_it_with_itself": 1, "bond_lengths_ang": {"Hf": [1.94], "species Al": [1.73]}, "height_over_the_clean_face's_outermost_heavy_atom_ang": -0.1, "binding_energy_eV": {"r²SCAN": 534.23, "HSE06": 534.22, "PBEsol": 534.35}, "shifts": [{"from": "the substrate's own line", "eV": {"r²SCAN": -0.11, "HSE06": -0.13, "PBEsol": -0.16}, "initial-state_part_in_r²SCAN_eV": -0.69, "final-state_part_in_r²SCAN_eV": 0.58}], "in_r²SCAN": {"bader_charge_without_and_with_the_hole_e": [-1.42, -0.81], "correction_for_the_hole's_images_already_included_eV": 2.78}}], "agreement_of_the_functionals": {"shifts_whose_sign_they_agree_on": 9, "shifts_whose_sign_they_disagree_on": 0, "their_mean_span": "0.10 eV, or 9% of the shifts' mean size"}, "clean_face's_top_atoms'_binding_energies_in_r²SCAN_eV": ["O bonded to H and 2 Hf, 2.6 Å deep: 535.39", "O bonded to H and 2 Hf, 1.3 Å deep: 536.52", "Hf bonded to 6 O, 3.3 Å deep: 20.79", "O bonded to H and Hf, 1.5 Å deep: 535.20", "Hf bonded to 7 O, 3.3 Å deep: 20.74", "O bonded to 3 Hf, 3.4 Å deep: 534.43", "O bonded to 4 Hf, 3.5 Å deep: 533.94", "O bonded to 4 Hf, 3.2 Å deep: 534.44"], "structure": {"about": "In Å, with z along the outward normal. The atoms with lines are numbered, and the rest of the species and the slab's nearest atoms follow.", "cell_ang": [[11.045, 0.0, 0.0], [-0.301, 10.819, 0.0], [0.0, 0.0, 25.0]], "atoms": ["Al1 0.00 0.00 0.00", "O2 1.63 -0.56 -0.57", "C3 2.61 -1.32 0.16", "C4 -0.07 1.43 1.33", "C5 2.79 -0.72 1.55", "O6 -0.16 0.71 -1.69", "Hf7 1.43 -0.51 -2.75", "O8 -1.01 -1.39 0.21", "H -0.99 2.01 1.23", "H 0.76 2.14 1.23", "H -0.04 1.06 2.35", "C 2.21 -2.78 0.22", "H 3.00 -3.38 0.68", "H 2.02 -3.17 -0.79", "H 1.30 -2.89 0.81", "H 3.55 -1.22 -0.40", "H 3.04 0.34 1.48", "H 1.88 -0.83 2.14", "H 3.59 -1.24 2.08", "H -0.99 0.78 -2.17", "Hf -1.82 -2.34 -1.27", "O 0.76 -0.33 -4.69", "O 3.48 -0.35 -2.61", "O -0.14 -1.89 -2.35", "H -0.01 2.79 -1.14", "H -0.19 -4.16 -0.13", "O 1.93 1.56 -3.29", "O 2.27 -2.47 -3.36", "H -3.19 -0.17 -0.12", "H -0.25 -2.32 -3.27", "O -3.26 -0.67 -0.93", "O 0.20 3.68 -1.45", "O -0.97 -4.26 -0.68", "O 5.77 -2.17 -2.36", "Hf 4.21 -2.04 -3.62", "Hf 1.38 1.48 -5.42", "Hf 4.14 1.43 -3.43", "O -0.21 -2.91 -4.60", "O 0.23 5.53 -3.14", "O 3.40 0.92 -5.38", "O 8.07 0.93 -3.90"]}, "run_times": ["the ground state of a slab in VASP, in PBEsol and then r²SCAN and then HSE06, with its answer to a field (120 atoms): 1,483 s on 16 vCPUs (Intel Xeon).", "a core hole of a slab in VASP, in PBEsol and then r²SCAN and then HSE06, 8 runs (120 atoms): 1,097 to 1,716 s each on 16 vCPUs (AMD EPYC, Intel Xeon)."]}